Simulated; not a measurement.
{"formula": "RbNaThBr6", "space_group": "P-31c", "property": "band gap", "method": {"name": "HSE06, without phonons or spin–orbit coupling, but for the values that name the coupling", "program": "dft"}, "notes": ["HSE06's band edges were sought on its k-mesh, at points where the ground state's bands lie at or near their edges, and where its own levels pointed to a narrower gap. So a place that symmetry doesn't fix is usually taken from those bands, and is only rough.", "The change that spin–orbit coupling makes to the gap is from HSE06 made self-consistent with it.", "Coordinates of k are in the reciprocal axes of the conventional cell."], "values": {"band_gap_eV": 5.73, "gap_type": "indirect, but nearly direct", "valence_top_at": "near k = (0.17, 0.17, 0.33)", "conduction_bottom_at": "near k = (0.67, −0.33, 0.33)", "least_direct_gap_eV": 5.74, "least_direct_gap_at": "near k = (0.67, −0.33, 0.33)", "band_gap_with_spin_orbit_eV": 5.56, "gap_type_with_spin_orbit": "indirect", "least_direct_gap_with_spin_orbit_eV": 5.59}, "structure": {"cell": {"a": 7.519, "c": 14.099}, "sites": [["Rb", "2b", 0, 0, 0], ["Na", "2c", "1/3", "2/3", 0.25], ["Th", "2d", "2/3", "1/3", 0.25], ["Br", "12i", 0.0092, 0.3774, 0.6327]], "relaxed_in": "r²SCAN+rVV10", "starting_structure": "a calculated one from the Alexandria database"}, "ground_state": {"method": "r²SCAN+rVV10", "program": "dft", "energy_above_hull_meV_per_atom": 39, "band_gap_eV": 4.58, "band_gap_with_spin_orbit_eV": 4.39, "magnetic_order": "none"}, "notes_on_the_results": {"on_the_method": {"known_error": "In our tests on ten ionic halides to which it gave 4 to 6 eV, HSE06 was 1.1 to 2.6 eV narrower than the measured band gap."}}, "run_times": {"this_property": ["HSE06 single point with band energies (18 atoms, 12 k-points, bands at 3 k-points): 44 s on 16 vCPUs (Intel Xeon).", "HSE06 single point (18 atoms, 12 k-points): 14 s on 16 vCPUs (Intel Xeon).", "HSE06+SOC single point (18 atoms, 12 k-points): 2.1 min on 16 vCPUs (Intel Xeon).", "Together these used 49 vCPU-minutes."]}}